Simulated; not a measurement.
{"formula": "LiAl(IO3)4", "space_group": "P-1", "property": "spin–orbit splittings at the band edges", "method": {"name": "r²SCAN with spin–orbit coupling", "program": "dft", "known_error": "In our tests on 11 semiconductors with no atom heavier than tellurium, r²SCAN's split-off energies were typically 5% under the measured ones (in Carrier and Wei, arXiv:cond-mat/0403409), while its gaps are usually too narrow, and its spin splittings have had only one test against measurement (Sakano et al., arXiv:1205.3005)."}, "notes": ["The bands, and so the gap, were made self-consistent with spin–orbit coupling, with no atom moved.", "The crystal has an inversion, which with time reversal keeps every level twofold, so no band's spins are split.", "Coordinates of k are in the reciprocal axes of the conventional cell.", "The remaining notes are on the crystal's structure and ground state.", "The gap in r²SCAN+rVV10 is typically 20 to 30% too narrow, by our tests."], "values": {"r²SCAN_gap_without_the_coupling_eV": 3.99, "r²SCAN_gap_with_the_coupling_eV": 3.92, "valence_top_at": "near k = (−0.44, 0.48, 0.37)", "conduction_bottom_at": "near k = (−0.04, 0.15, 0.44)", "valence_spin_splitting_meV": 0, "valence_spin_splitting_coefficient_α_eV_Å": 0, "conduction_spin_splitting_meV": 0, "conduction_spin_splitting_coefficient_α_eV_Å": 0}, "structure": {"cell": {"a": 4.766, "b": 6.23, "c": 8.278, "alpha": 85.79, "beta": 90, "gamma": 88.24}, "sites": [["Li", "1a", 0, 0, 0], ["Al", "1c", 0, 0.5, 0], ["I", "2i", 0.0043, 0.7882, 0.6619], ["I", "2i", 0.494, 0.7206, 0.2486], ["O", "2i", 0.1394, 0.7376, 0.872], ["O", "2i", 0.1912, 0.0384, 0.6173], ["O", "2i", 0.233, 0.2861, 0.9051], ["O", "2i", 0.2514, 0.6094, 0.5692], ["O", "2i", 0.2658, 0.5192, 0.1679], ["O", "2i", 0.3037, 0.9589, 0.1697]], "relaxed_in": "r²SCAN+rVV10", "starting_structure": "a guess, made by putting other elements into another crystal's structure, and relaxing or resizing it with learned potentials"}, "ground_state": {"method": "r²SCAN+rVV10", "program": "dft", "energy_above_hull_meV_per_atom": 0, "magnetic_order": "none"}, "notes_on_the_results": {"notes": ["Without the coupling, neither edge is a threefold level that lies clear of the other bands, so no split-off energy is given."]}, "run_times": {"this_property": ["r²SCAN single point (18 atoms, 40 k-points): 16 s on 4 vCPUs (AMD EPYC).", "r²SCAN single point (18 atoms, 160 k-points): 11 s on 16 vCPUs (AMD EPYC).", "r²SCAN single point with band energies, 2 runs (18 atoms, 40 k-points): 8 s (bands at 67 k-points) and 11 s (bands at 154 k-points) on 16 vCPUs (AMD EPYC).", "r²SCAN single point with band energies (18 atoms, 40 k-points, bands at 15 k-points): 27 s on 4 vCPUs (Intel Xeon).", "r²SCAN+SOC single point with band energies (18 atoms, 40 k-points, with a search for the band edges over many further k-points): 17 s on 16 vCPUs (AMD EPYC).", "Together these used 15 vCPU-minutes."]}}